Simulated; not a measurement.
{"step": "N2H4* → NH2NH* + H*", "covered_by": "(CH3)3CN*, 3 in the cell, or 1.7 a nm²", "face": "Mo(110)", "about": "Part of a network of reactions for the thermal atomic layer deposition of Mo on itself. The slab was cut from the crystal at rev-vdW-DF2's lattice (a = 3.149 Å), and is 6.7 Å thick, with its lowest 50% of atoms held. In rev-vdW-DF2's tests of this slab with Cl, CO and an adatom, a finer k-mesh than the energies' moved an energy of adsorption by up to 0.03 eV (1.5%), a wider cell (where the site was the same) by 0.02 eV (0.8%), and more held layers by 0.02 eV (0.9%), where the percentages are of those energies' mean size. ", "method": "Plane-wave PAW DFT in our DFT code. rev-vdW-DF2 made the structures and vibrations, from starts that learned potentials proposed, and r²SCAN+rVV10, optB88-vdW and RPBE are single points on those structures. optB88-vdW is close kin to rev-vdW-DF2, so their agreement shows little. RPBE has no dispersion, so it binds large fragments too weakly, to the slab and to each other. A star marks what is adsorbed. Energies are electronic, with no zero-point energy unless they say so. PET-MAD ran with D3 dispersion. The slab is Mo100, with its lowest 50 atoms held, in a cell of 1.75 nm² by 25 Å, with a dipole correction. Its k-mesh is 2×2 shifted for structures and 3×3 for energies, which are extrapolated from a Gaussian smearing of 0.2 eV. Each energy had a search for lower electronic states. rev-vdW-DF2's also tested for a magnet, and the other methods have spin only where it found one. In a bond or a structure the slab's atoms are marked (s) and the layer's (l), and z is from the slab's highest atom under the layer alone. Atoms count as bonded within 1.22 times the sum of their covalent radii plus 0.1 Å, and hollows of different stacking aren't told apart. Wavenumbers are with the slab held still, so by the reduced mass the stretch of a bond to one of its atoms is too low, by up to about half where that atom is much the lighter. The layer is held still too, so the stretch of a heavy atom's bond to one of its light atoms can be several times too low. The layer's copies are spectators, and whatever the equation names is added to them. Every structure has that same count, which stay whole on the slab but are arranged anew, and its energy is taken against the layer alone, as its own search arranged it, which needn't be the lowest way. What is added can squeeze the spectators into the rest of a small cell, which can cost more than on a wide face at this coverage. Only a metal atom that is added, bare or in a complex, may bond to spectators, and not if one of its ligands is their like. Any other bond to one counts as another species, and so as another step. Whether such a layer would form, or last at a process's temperature, isn't tested here. Each reactant and product is at its lowest found, in a cell of its own with the whole layer.", "the_layer_alone_in_rev-vdW-DF2": {"copies_by_their_bonds": {"N to 3 Mo": 3}}, "search": "The learned potential PET-MAD began 18 scans and 40 guesses with the bonds half made, tried tops in 112 further arrangements of the spectators, and refined the lowest. DFT tried 3 of its lowest paths, and a lower one may exist. Moves between sites, of the spectators too, are taken to be faster than the step.", "known_errors": ["Against 15 barriers of small molecules on Ru, Rh, Ir and NiAl, derived from measurements (three are those of functionals that match molecular beams, one of them RPBE), the mean absolute error was 0.41 eV (46% of the mean size) in rev-vdW-DF2, 0.50 (55%) in r²SCAN+rVV10, 0.35 (39%) in optB88-vdW and 0.16 (18%) in RPBE. On average rev-vdW-DF2 put the 7 from the gas 0.56 eV (77%) too low, the 5 splittings on the surface 0.29 eV (31%) too low and the 3 recombinations 0.28 eV (22%) too high. In rev-vdW-DF2, 29 differences between them of over 0.2 eV (0.87 on average) were 58% off, and 86% had the right sign. So rev-vdW-DF2 missed our pass mark (0.2 eV and 25%, with differences under 50% off and 85% right in sign). RPBE met it. Trends between faces are barely tested. No measured case had a halogen, a precursor or a large ligand, or was on Mo or a silicide.", "That check is of clean faces. Among spectators only two values were checked, water's binding among O on Ru and CO's barrier to burning among O on Rh (with 0.44 of a layer, against the measured 0.5), and the mean absolute error was 0.18 eV (20% of the mean size) in rev-vdW-DF2, 0.33 (37%) in r²SCAN+rVV10, 0.18 (21%) in optB88-vdW and 0.27 (30%) in RPBE. These are too few for a pass.", "A lower arrangement may exist. A fragment that is no step's reactant has seldom had such a start.", "Of 161 random states and tops on covered faces, a search twice as long from another seed found one lower by over 0.1 eV for 29 (18%), by 1.12 eV at most, and only a higher one for 25. It found one for 1 of the 2 that had none.", "In 14 random cases with no spin in the narrower cells, VASP's r²SCAN+rVV10 gave the saddles' heights over their two ends within 0.008 eV of this program's on average (1.0% of their mean size), and 0.04 eV at worst."], "outcome": "The top is a saddle that was converged on DFT's forces, with a negative curvature along its mode. DFT relaxations from its two sides gave the structures before and after it. Those could stop at 0.05 eV/Å, so either may be a shelf and no true minimum.", "top_above_the_reactants_eV": {"covered": {"rev-vdW-DF2": 0.52, "r²SCAN+rVV10": 0.53, "optB88-vdW": 0.57, "RPBE": 0.65, "range": "0.13 eV, 23% of their mean size (0.05 eV without RPBE)"}, "clean": {"rev-vdW-DF2": 0.58, "r²SCAN+rVV10": 0.59, "optB88-vdW": 0.63, "RPBE": 0.69}}, "top_above_the_free_molecule_eV": {"covered": {"rev-vdW-DF2": -1.12, "r²SCAN+rVV10": -1.24, "optB88-vdW": -1.06, "RPBE": -0.13, "range": "1.11 eV, 125% of their mean size (0.18 eV without RPBE)", "signs": "agree"}, "clean": {"rev-vdW-DF2": -1.15, "r²SCAN+rVV10": -1.29, "optB88-vdW": -1.09, "RPBE": -0.22}}, "top_above_the_products_eV": {"covered": {"rev-vdW-DF2": 1.87, "r²SCAN+rVV10": 1.97, "optB88-vdW": 1.91, "RPBE": 1.86, "range": "0.11 eV, 6% of their mean size (0.10 eV without RPBE)"}, "clean": {"rev-vdW-DF2": 1.83, "r²SCAN+rVV10": 1.93, "optB88-vdW": 1.87, "RPBE": 1.81}}, "reaction_energy_eV": {"covered": {"rev-vdW-DF2": -1.35, "r²SCAN+rVV10": -1.45, "optB88-vdW": -1.34, "RPBE": -1.21, "range": "0.24 eV, 18% of their mean size (0.11 eV without RPBE)", "signs": "agree"}, "clean": {"rev-vdW-DF2": -1.25, "r²SCAN+rVV10": -1.34, "optB88-vdW": -1.24, "RPBE": -1.12}}, "rise_of_the_top_from_the_clean_face_eV": {"rev-vdW-DF2": 0.03, "r²SCAN+rVV10": 0.05, "optB88-vdW": 0.03, "RPBE": 0.09, "range": "0.06 eV, of values near zero (0.02 eV without RPBE)", "signs": "too near zero to tell"}, "rates": {"about": "By transition-state theory, at kT/h over the highest in free energy of the top and the two sides, with no tunnelling, diffusion or count of equivalent paths. Where two fragments meet, a constant is per site, and is to be multiplied by both coverages. The adsorbate's atoms vibrate harmonically on a rigid slab, with imaginary modes and those under 50 cm⁻¹ raised to that, which understates the entropy of what is loosely bound. They leave out the layer's own vibrations and the entropy of its arrangements.", "°C": [200, 300, 400], "forward": {"rev-vdW-DF2_zero_point_change_to_the_top_eV": -0.18, "rev-vdW-DF2_prefactor_over_the_top_at_300_°C_per_s": "4.2e+12", "log10_rate_constant_per_s": {"rev-vdW-DF2": [8.9, 9.6, 10.1], "r²SCAN+rVV10": [8.8, 9.5, 10.0], "optB88-vdW": [8.4, 9.2, 9.7], "RPBE": [7.5, 8.4, 9.1], "range": [1.4, 1.2, 1.0], "range_without_RPBE": [0.5, 0.4, 0.4]}}, "backward": {"rev-vdW-DF2_zero_point_change_to_the_top_eV": -0.03, "rev-vdW-DF2_prefactor_over_the_top_at_300_°C_per_s": "1.7e+13", "log10_rate_constant_per_s": {"rev-vdW-DF2": [-6.4, -2.9, -0.5], "r²SCAN+rVV10": [-7.5, -3.8, -1.3], "optB88-vdW": [-6.8, -3.3, -0.8], "RPBE": [-6.3, -2.9, -0.4], "range": [1.2, 0.9, 0.9], "range_without_RPBE": [1.1, 0.9, 0.8]}}, "from_the_gas": {"about": "Of an ideal gas that is trapped at every collision, and then either leaves or takes this step, on 15 sites a nm². It assumes a free way to where the path begins, which may be a ready hole in the layer, so the real chance may be orders of magnitude lower.", "collisions_per_site_and_s_at_10_Pa": [14000.0, 13000.0, 12000.0], "log10_chance_per_collision_if_the_way_in_is_free": {"rev-vdW-DF2": [0.0, 0.0, 0.0], "r²SCAN+rVV10": [0.0, 0.0, 0.0], "optB88-vdW": [0.0, 0.0, 0.0], "RPBE": [-1.9, -2.3, -2.5], "range": [1.9, 2.3, 2.5], "range_without_RPBE": [0.0, 0.0, 0.0]}}}, "in_rev-vdW-DF2": {"apart": {"N2H4*": "N to 1 Mo (×2)", "H*": "H to 3 Mo", "NH2NH*": "N to 2 Mo; N to 1 Mo"}, "along_the_path": {"before": {"eV_against_the_top_on_the_structures_mesh": -0.55, "parting_N1–H3_Å": 1.03, "bonded": "N to 1 Mo (×2)"}, "top": {"eV_against_the_top_on_the_structures_mesh": 0.0, "parting_N1–H3_Å": 1.31, "bonded": "N to 2 Mo; H to 1 Mo; N to 1 Mo"}, "after": {"eV_against_the_top_on_the_structures_mesh": -1.83, "parting_N1–H3_Å": 2.87, "bonded": "N to 2 Mo; H to 3 Mo; N to 1 Mo"}}, "at_the_top": {"bonds_to_the_slab_Å": {"N1–Mo(s)": [2.22, 2.47], "H3–Mo(s)": [1.9], "N4–Mo(s)": [2.29]}, "own_bonds_Å": {"N1–H2": 1.03, "N1–H3": 1.31, "N1–N4": 1.47, "N4–H5": 1.03, "N4–H6": 1.03}, "bader_charge_e": -0.32, "bader_charges_e": {"N1": -0.74, "H2": 0.37, "H3": 0.06, "N4": -0.74, "H5": 0.37, "H6": 0.38}, "work_function_eV": {"the_layer_alone": 3.92, "with_it": 3.54}, "wavenumbers_cm-1": "1216i 137 192 255 324 419 537 727 835 933 1029 1198 1254 1519 1563 3226 3255 3360", "to_the_nearest_spectators_Å": ["H5–H(l) 2.32", "H3–H(l) 2.82", "H6–H(l) 4.18"], "structure_Å": "N1 0.00 0.00 1.83; H2 -0.06 0.60 2.66; H3 1.26 -0.34 1.66; N4 -0.38 -1.39 2.12; H5 0.26 -1.82 2.80; H6 -1.34 -1.38 2.49; Mo(s) -1.17 0.54 0.01; Mo(s) 1.55 0.45 -0.04; Mo(s) -0.26 -2.16 -0.03; H(l) 0.47 -4.12 3.01; H(l) 3.61 -1.10 3.01; H(l) -4.29 -4.31 2.91"}}, "notes": ["Some of the clean face's values are from a cell of another width."], "doubts": ["The barrier to getting through the layer from the gas has no estimate here, and may be what limits this step."], "run_times": ["a search for a fragment's layers with the learned potential PET-MAD (226 atoms): 4,236 s on 16 vCPUs (AMD EPYC).", "anneals by molecular dynamics, and relaxations with a learned potential, and not DFT (142 atoms): 165 s on one shared H100.", "relaxations with a learned potential, and not DFT (142 atoms): 2 s on one shared H100.", "rev-vdW-DF2 relaxation of a slab in our DFT code, 4 runs (142 atoms): 279 to 338 s each on 16 vCPUs (AMD EPYC).", "rev-vdW-DF2 single point on a slab in our DFT code, with a search for lower electronic states, 3 runs (142 to 148 atoms): 83 to 1,210 s each on 16 vCPUs (AMD EPYC, Intel Xeon).", "a search for a fragment's poses with the learned potential PET-MAD (106 atoms): 119 s on 16 vCPUs (AMD EPYC).", "a search for a step's saddles with the learned potential PET-MAD, 2 runs (106 to 148 atoms): 512 to 1,525 s each on 16 vCPUs (AMD EPYC).", "a search for a fragment's poses among spectators with the learned potential PET-MAD (148 atoms): 425 s on 16 vCPUs (AMD EPYC).", "rev-vdW-DF2 search for a saddle and its ends in our DFT code, with the learned potential PET-MAD choosing the steps (148 atoms): 7,295 s on 16 vCPUs (Intel Xeon).", "r²SCAN+rVV10 single point on a slab in our DFT code, with a search for lower electronic states, 2 runs (142 to 148 atoms): 296 to 443 s each on 16 vCPUs (AMD EPYC).", "optB88-vdW single point on a slab in our DFT code, with a search for lower electronic states, 2 runs (142 to 148 atoms): 107 to 175 s each on 16 vCPUs (AMD EPYC).", "RPBE single point on a slab in our DFT code, with a search for lower electronic states, 2 runs (142 to 148 atoms): 97 to 188 s each on 16 vCPUs (AMD EPYC, Intel Xeon).", "rev-vdW-DF2 force constants of an adsorbate by finite differences in our DFT code (148 atoms): 1,861 s on 16 vCPUs (Intel Xeon)."]}